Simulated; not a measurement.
{"formula": "Cu(NO3)2", "space_group": "P-1", "property": "orbital make-up of the electronic states", "method": {"name": "r²SCAN+U+rVV10 (U = 3 eV on Cu), with Löwdin's projections of the states", "program": "our DFT code", "known_error": "In our tests on eleven compounds of Cr to Ni, VASP's U, which acts on other orbitals than our DFT code's, gave the d states 1 to 9 points more of the valence edge, in one made the lowest empty state another band's, and moved the d states' centre up by up to 0.4 eV and the anion's p down by up to 0.6 in the five where those were compared, while another choice of orbitals often changes a share by 10 to 60% of itself."}, "notes": ["Our DFT code projects the states on free atoms' orbitals, made orthogonal by Löwdin's method, and our own script averages over energy, so counts and shares are approximate.", "A shell's centre is the mean energy of the middle 80% of its filled states, over all its element's atoms, and its marks are the means around their 10% and 90% points. Its count includes its share of the bonds, so a formally empty shell has one too.", "What a shell has below the lowest energy that is counted, as in the 2s bands of N, O and F, is left out, so its count can be short.", "Energies are from the valence-band top, and states are counted down to −12 eV. A shell may have gaps between its marks, so its centre is a mean and needn't be a level. Weight in a distant band can pull a mark far out, and the centre too.", "The U lowers the filled states of the shell that it acts on and raises the empty ones, so these figures depend on its size.", "The shares of the highest filled and the lowest empty state are means over any states that are degenerate with them. Those within 0.3 eV can differ, since a flatter band nearby can outweigh that state.", "The rest of the states lies in shells that aren't named, such as most elements' outer s, or in no orbital, as between the atoms. Most metals' empty p shells aren't projected on, so their neighbours' counts and shares take in part of that weight.", "The remaining notes are on the crystal's structure and ground state.", "In our tests on ten oxides and oxychlorides of divalent Cu, the gap in r²SCAN with a U missed measured ones by 0.4 eV on average, and was from 1.0 too narrow to 0.4 too wide.", "r²SCAN+U+rVV10 can choose the wrong magnetic order, or give one to a crystal that really has none."], "caution": "The crystal's structure or ground state is in some doubt; see the notes after the results.", "values": {"filled_shells": {"Cu 3d": {"electrons_per_atom": 9.2, "centre_eV": -3.53, "lower_mark_eV": -5.5, "upper_mark_eV": -1.6}, "N 2p": {"electrons_per_atom": 1.8, "centre_eV": -8.28, "lower_mark_eV": -8.9, "upper_mark_eV": -6.9}, "O 2p": {"electrons_per_atom": 4.5, "centre_eV": -3.76, "lower_mark_eV": -9.0, "upper_mark_eV": -0.9}}, "shares_within_0.3_eV_of_the_valence_band_top_percent": {"O 2p": 85, "Cu 3d": 14, "the rest": 1}, "shares_within_0.3_eV_of_the_conduction_band_bottom_percent": {"Cu 3d": 63, "O 2p": 30, "N 2p": 3, "the rest": 4}, "shares_of_the_highest_filled_state_percent": {"O 2p": 79, "Cu 3d": 19, "the rest": 1}, "shares_of_the_lowest_empty_state_percent": {"Cu 3d": 62, "O 2p": 30, "N 2p": 4, "the rest": 4}, "other_spins_edge_below_the_valence_band_top_eV": 0.09, "other_spins_edge_above_the_conduction_band_bottom_eV": 1.29, "top_and_bottom_have_opposite_spins": false}, "structure": {"cell": {"a": 4.533, "b": 4.754, "c": 4.948, "alpha": 93.4, "beta": 90.54, "gamma": 117.91}, "sites": [["Cu", "1a", 0, 0, 0], ["N", "2i", 0.3401, 0.6726, 0.7631], ["O", "2i", 0.0659, 0.6823, 0.766], ["O", "2i", 0.3412, 0.415, 0.7476], ["O", "2i", 0.3917, 0.066, 0.2295]], "relaxed_in": "r²SCAN+U+rVV10 (U = 3 eV on Cu)", "starting_structure": "a calculated one from the Alexandria database"}, "ground_state": {"method": "r²SCAN+U+rVV10", "program": "our DFT code", "energy_above_hull_meV_per_atom": 8, "magnetic_order": "ferromagnetic", "kind_of_order_is_decided_in_this_method": false}, "notes_on_the_results": {"notes": ["The remaining notes are on the crystal's structure and ground state.", "The crystal lies 8 meV per atom above another structure of this formula, one from the Materials Project in space group Pmn2_1.", "The magnetic order is undecided, since the lowest states are too close to rank with confidence.", "The gap depends on the order: in r²SCAN+U+rVV10 and on the same k-points, another state, with opposed spins and no net moment, has a gap that is 0.10 eV wider.", "The electrons with a U may settle in several states, and this is the lowest that a search found in this cell."]}, "run_times": {"this_property": ["Our DFT code, r²SCAN+U+rVV10 single point with density of states (9 atoms, 180 k-points, 2,002-point k-mesh for the density of states, spin-polarised): 41 s on 16 vCPUs (AMD EPYC)."]}}